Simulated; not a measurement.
{"formula": "Er2O2S", "space_group": "P-3m1", "property": "orbital make-up of the electronic states", "method": {"name": "r²SCAN, with Löwdin's projections of the states", "program": "our DFT code", "known_error": "In our tests on 61 crystals, our DFT code and VASP agreed within 0.05 eV on a centre and 1 point on a share nine times in ten, but another choice of orbitals often changes a share by 10 to 60% of itself, and typically moves a centre by 0.1 eV, or by 0.3 for an early metal's d and 0.7 for a metal's p."}, "notes": ["Our DFT code projects the states on free atoms' orbitals, made orthogonal by Löwdin's method, and our own script averages over energy, so counts and shares are approximate.", "A shell's centre is the mean energy of the middle 80% of its filled states, over all its element's atoms, and its marks are the means around their 10% and 90% points. Its count includes its share of the bonds, so a formally empty shell has one too.", "What a shell has below the lowest energy that is counted, as in the 2s bands of N, O and F, is left out, so its count can be short.", "Energies are from the valence-band top, and states are counted down to −12 eV. A shell may have gaps between its marks, so its centre is a mean and needn't be a level. Weight in a distant band can pull a mark far out, and the centre too.", "The shares of the highest filled and the lowest empty state are means over any states that are degenerate with them. Those within 0.3 eV can differ, since a flatter band nearby can outweigh that state.", "The rest of the states lies in shells that aren't named, such as most elements' outer s, or in no orbital, as between the atoms. Most metals' empty p shells aren't projected on, so their neighbours' counts and shares take in part of that weight.", "The d shell of Er is wide enough to take in part of the neighbours' states, so its weight in the filled states can be too high.", "The remaining notes are on the crystal's structure and ground state.", "Er is calculated as trivalent, with its 4f electrons held in the core, so their moment and levels are left out. Its PAW file is pslibrary's, regenerated with an added f projector that was set by agreement with VASP.", "The gap in r²SCAN is usually too narrow, but the 4f levels that are left out, above all Pr's and Tb's, can really lie inside a wide gap, and make the real one narrower still."], "values": {"filled_shells": {"Er 5d": {"electrons_per_atom": 1.4, "centre_eV": -3.14, "lower_mark_eV": -7.3, "upper_mark_eV": -1.3}, "O 2p": {"electrons_per_atom": 4.9, "centre_eV": -2.83, "lower_mark_eV": -4.0, "upper_mark_eV": -1.3}, "S 3p": {"electrons_per_atom": 4.8, "centre_eV": -1.63, "lower_mark_eV": -3.5, "upper_mark_eV": -0.6}}, "shares_within_0.3_eV_of_the_valence_band_top_percent": {"S 3p": 81, "O 2p": 11, "Er 5d": 6, "the rest": 1}, "shares_within_0.3_eV_of_the_conduction_band_bottom_percent": {"Er 5d": 81, "O 2p": 9, "S 3p": 1, "the rest": 9}, "shares_of_the_highest_filled_state_percent": {"S 3p": 86, "O 2p": 10, "Er 5d": 2, "the rest": 1}, "shares_of_the_lowest_empty_state_percent": {"Er 5d": 87, "O 2p": 8, "the rest": 5}}, "structure": {"cell": {"a": 3.739, "c": 6.522}, "sites": [["Er", "2d", "1/3", "2/3", 0.2836], ["O", "2d", "1/3", "2/3", 0.6289], ["S", "1a", 0, 0, 0]], "relaxed_in": "r²SCAN", "starting_structure": "a calculated one from the Materials Project"}, "ground_state": {"method": "r²SCAN", "program": "our DFT code", "energy_above_hull_meV_per_atom": 0, "magnetic_order_without_4f_moments": "none"}, "run_times": {"this_property": ["Our DFT code, r²SCAN single point with density of states (5 atoms, 256 k-points, 2,601-point k-mesh for the density of states): 12 s on 4 vCPUs (AMD EPYC)."]}}